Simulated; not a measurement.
{"material": "amorphous As₃₅Se₄₅S₂₀", "family": "infrared chalcogenide glasses", "design": {"base": "Se", "second": "As", "second_percent": 35, "third": "S", "third_percent": 20, "fourth": null, "fourth_percent": 0}, "nominal_atomic_percent": {"As": 35.0, "S": 20.0, "Se": 45.0}, "method": "One cell of this glass, which learned potentials quenched from the melt and DFT then relaxed. One cell's values scatter about the glass's. The melts were cooled under a load, which was chosen to bring six trial glasses near their measured densities. So fast a quench leaves more disorder than a real glass has, and the composition may really crystallise or unmix. VASP then calculated the cells in r²SCAN+rVV10 at one k-point, without spin. A cell counts as relaxed if no force is over 0.15 eV/Å. A learned potential proposes how the ions follow a strain or a field, and directions in which it slides are pinned. That can leave one cell's modulus a fifth too high. The moduli are Voigt's averages, an upper bound. Neighbours are counted within 0.4 Å of the sum of their covalent radii but not across four-membered rings, and their means are over the atoms. The mean bond length averages each kind of bond's median. The formation energy is from the elements' crystals and molecules, whose runs had their own cutoff and k-meshes, with no correction. The electrons' responses are plain r²SCAN's. The spectrum is of independent electrons on a finer mesh, with the empty bands raised by HSE06's shift. Tauc's line is fitted where α is 100,000 to 400,000 per cm. The index is at 1550 nm, from that spectrum alone. The index leaves out the defects' absorption, below the Tauc gap or under 0.25 eV in r²SCAN. A nearly gapless cell's index can be a fifth from the others'.", "check_against_measurements": {"summary": "Against measurements on chalcogenide films and glasses, this method's mean error, and its root-mean-square error in a change, were: density 3% low and 4% (32 cases, and 1 with no value); Young's modulus 14% low and 20% (32 cases); index 7% high and 11% (18 cases); dielectric constant κ 4% high and 24% (8 cases, and 2 with no value); Tauc gap 22% low and 29% (27 cases). Over amorphous materials of all sorts, they were 1% high and 2% for 50 bond lengths, and 1% high and 13% for 53 coordination numbers. Between like materials the Tauc gap did no better than predicting no change. There were too few cases to judge dielectric constant κ. No formation energy or thermal conductivity was compared.", "properties": {"density": {"bar": "met", "least_change_taken_as_resolved": "10%"}, "Young's modulus": {"bar": "missed, with an error in a change of 20%, against a bar of 13% and 44% for predicting no change", "least_change_taken_as_resolved": "22%"}, "refractive index": {"bar": "missed, with an error in a change of 11%, against a bar of 3.5% and 22% for predicting no change", "least_change_taken_as_resolved": "13%"}, "mean bond length": {"bar": "missed, with an error in a change of 2.7% among films, against a bar of 2% and 22% for predicting no change", "least_change_taken_as_resolved": "4%"}, "mean coordination number": {"bar": "missed, with an error in a change of 13% (15% among films), against a bar of 10% and 69% for predicting no change", "least_change_taken_as_resolved": "17%"}}, "failed": {"Tauc gap, between like materials": "an error in a change of 29%, against a bar of 9% and 24% for predicting no change"}}, "atoms_in_the_cell": {"As": 36, "S": 20, "Se": 46}, "density_g_per_cm3": 3.903, "youngs_modulus_gpa": 13.181, "mean_coordination": 2.353, "mean_bond_length_angstrom": 2.375, "formation_energy_ev_per_atom": -0.02, "static_dielectric_constant": 11.76, "refractive_index": 2.689, "tauc_gap_ev": 1.727, "bulk_modulus_gpa": 11.915, "shear_modulus_gpa": 5.01, "electronic_dielectric_constant": 7.086, "hse06_gap_between_levels_at_gamma_ev": 1.334, "failures": [], "structure_from_the_learned_potential": {"cubic_cell_side_angstrom": 14.314, "positions_angstrom": {"As": [[2.511, 1.32, 11.422], [13.052, 0.795, 1.504], [1.02, 7.156, 12.479], [7.147, 8.633, 13.67], [2.86, 0.614, 6.92], [6.142, 5.792, 0.406], [10.001, 11.055, 3.708], [0.562, 3.228, 7.786], [6.722, 12.979, 11.936], [0.86, 8.985, 3.216], [11.549, 11.677, 9.689], [8.84, 4.831, 2.418], [7.212, 4.336, 10.654], [6.975, 11.514, 2.296], [1.865, 6.693, 7.403], [11.514, 9.511, 6.847], [8.73, 7.624, 5.819], [11.648, 13.267, 12.729], [1.296, 12.393, 13.075], [7.864, 8.776, 8.787], [7.528, 2.261, 13.695], [0.751, 2.277, 4.117], [9.738, 0.158, 2.138], [2.795, 9.926, 6.41], [4.828, 12.58, 4.811], [4.926, 6.149, 5.201], [4.317, 13.041, 9.625], [5.058, 2.589, 13.291], [0.136, 9.937, 8.784], [11.663, 7.224, 12.66], [3.689, 9.426, 13.19], [7.355, 3.549, 4.971], [14.249, 5.082, 2.448], [8.516, 2.09, 8.261], [13.313, 2.017, 12.387], [3.782, 6.963, 2.275]], "S": [[7.32, 14.083, 13.725], [5.457, 0.226, 10.896], [7.03, 6.216, 2.474], [12.674, 6.408, 3.382], [9.182, 4.895, 4.769], [12.956, 0.102, 11.248], [10.959, 7.391, 6.322], [5.639, 8.703, 11.986], [11.78, 2.728, 9.19], [2.101, 8.982, 11.634], [0.731, 2.704, 11.099], [8.424, 9.7, 6.821], [4.813, 11.259, 2.958], [12.289, 11.252, 11.771], [8.939, 9.364, 12.479], [13.54, 8.322, 13.235], [4.067, 6.195, 7.282], [2.34, 10.486, 8.53], [1.827, 7.803, 1.525], [0.447, 11.006, 2.283]], "Se": [[8.366, 1.612, 5.919], [10.154, 3.929, 8.353], [8.179, 12.216, 8.616], [5.042, 14.203, 7.612], [13.835, 4.842, 0.058], [14.287, 6.522, 10.399], [4.541, 8.326, 4.151], [5.015, 4.356, 11.656], [0.541, 5.062, 6.208], [11.277, 9.306, 9.264], [2.006, 13.8, 9.912], [11.709, 3.487, 11.334], [8.114, 4.893, 13.771], [13.129, 12.887, 0.289], [4.315, 0.177, 3.4], [11.777, 0.129, 3.418], [6.278, 10.748, 0.149], [5.228, 9.986, 6.617], [5.59, 9.656, 8.938], [11.558, 5.264, 14.147], [13.896, 8.951, 6.63], [8.833, 12.86, 4.938], [3.163, 5.225, 3.828], [2.515, 12.056, 5.25], [8.133, 9.6, 3.242], [1.913, 0.363, 13.578], [12.935, 3.281, 3.29], [10.564, 1.345, 0.29], [3.705, 11.774, 12.611], [3.912, 1.817, 5.052], [8.199, 2.281, 11.424], [2.953, 2.754, 8.013], [7.633, 6.595, 7.72], [12.897, 8.451, 2.594], [8.835, 13.296, 10.617], [7.745, 2.697, 2.735], [4.692, 3.867, 0.941], [1.949, 5.586, 9.549], [0.77, 0.212, 2.959], [2.142, 11.453, 0.867], [9.92, 12.041, 1.509], [6.519, 3.362, 8.493], [13.532, 12.119, 8.372], [9.869, 12.977, 7.047], [14.169, 1.495, 6.232], [10.414, 8.778, 14.023]]}}, "structure_relaxed_by_dft": {"cubic_cell_side_angstrom": 14.367, "positions_angstrom": {"As": [[2.499, 1.271, 11.522], [13.006, 0.596, 1.179], [1.101, 7.307, 12.575], [7.218, 8.8, 13.742], [2.811, 0.665, 7.084], [6.03, 5.803, 0.365], [9.885, 11.138, 3.776], [0.632, 3.422, 8.065], [6.775, 13.008, 11.779], [0.733, 9.022, 3.203], [11.57, 11.748, 9.465], [8.787, 4.993, 2.058], [7.393, 4.236, 10.621], [6.817, 11.618, 2.393], [2.002, 6.767, 7.542], [11.476, 9.461, 6.713], [8.916, 7.257, 5.641], [11.662, 13.327, 12.468], [1.293, 12.309, 13.099], [7.935, 8.696, 8.608], [7.473, 1.984, 13.694], [0.751, 2.461, 4.483], [10.053, 0.181, 2.605], [2.802, 9.871, 6.439], [4.44, 12.641, 4.708], [4.923, 6.152, 5.196], [4.246, 13.028, 9.737], [5.008, 2.537, 13.256], [0.07, 9.957, 8.718], [11.785, 7.446, 12.746], [3.784, 9.501, 13.259], [7.658, 3.761, 5.013], [0.036, 5.051, 2.36], [8.742, 2.093, 8.233], [13.368, 1.94, 12.454], [3.696, 7.001, 2.282]], "S": [[7.474, 14.053, 13.653], [5.38, 0.216, 10.969], [6.93, 6.283, 2.428], [12.833, 6.301, 3.394], [9.515, 5.009, 4.901], [13.124, 0.118, 11.146], [11.109, 7.276, 6.315], [5.7, 8.906, 12.038], [11.855, 2.738, 9.342], [2.188, 9.098, 11.691], [0.789, 2.739, 11.297], [8.519, 9.67, 6.726], [4.627, 11.217, 2.992], [12.271, 11.324, 11.583], [8.99, 9.563, 12.533], [13.675, 8.496, 13.357], [4.174, 6.156, 7.33], [2.333, 10.398, 8.556], [1.757, 7.901, 1.5], [0.267, 11.074, 2.291]], "Se": [[8.634, 1.732, 5.875], [10.308, 3.987, 8.425], [8.224, 11.961, 8.595], [4.93, 14.077, 7.638], [13.81, 4.865, 14.352], [0.032, 6.599, 10.523], [4.547, 8.331, 4.12], [5.234, 4.394, 11.743], [0.625, 5.136, 6.374], [11.324, 9.363, 9.128], [1.942, 13.81, 9.977], [11.801, 3.492, 11.476], [8.175, 4.935, 14.004], [12.975, 12.768, 0.056], [3.468, 0.383, 3.397], [12.338, 14.163, 3.404], [6.302, 10.911, 0.163], [5.259, 10.165, 6.561], [5.663, 9.689, 8.819], [11.588, 5.524, 14.288], [13.969, 8.948, 6.584], [8.773, 12.968, 4.992], [3.065, 5.291, 3.88], [2.237, 11.995, 5.323], [8.016, 9.705, 3.236], [1.85, 0.257, 13.637], [13.165, 3.172, 3.256], [10.77, 1.339, 0.565], [3.725, 11.885, 12.803], [3.867, 1.871, 5.176], [8.339, 2.203, 11.506], [3.002, 2.752, 8.256], [7.718, 6.467, 7.577], [12.868, 8.347, 2.576], [8.781, 13.418, 10.45], [7.847, 2.862, 2.755], [4.731, 3.794, 0.918], [2.033, 5.664, 9.709], [1.015, 0.219, 3.506], [2.012, 11.542, 0.952], [9.779, 12.307, 1.66], [6.633, 3.198, 8.554], [13.595, 12.168, 8.216], [9.836, 12.921, 7.097], [14.059, 1.758, 6.52], [10.489, 9.007, 14.063]]}}, "run_times": ["melt and quench on a learned NEP in LAMMPS, and an anneal on PET-MAD-S 1.6, 6 runs (98 to 102 atoms): 1,254 to 1,806 s each on 4 vCPUs (AMD EPYC).", "r²SCAN+rVV10 relaxation in VASP, 6 runs (98 to 102 atoms): 497 to 2,151 s each on 16 vCPUs (AMD EPYC).", "r²SCAN response to a field in VASP, 4 runs (98 to 102 atoms): 1,956 to 2,791 s each on 16 vCPUs (AMD EPYC).", "r²SCAN+rVV10 force constants in VASP, 4 runs (98 to 102 atoms): 728 to 1,399 s each on 16 vCPUs (AMD EPYC).", "r²SCAN+rVV10 elastic constants in VASP, 6 runs (98 to 102 atoms): 788 to 1,705 s each on 16 vCPUs (AMD EPYC, Intel Xeon).", "HSE06 levels in VASP, 4 runs (98 to 102 atoms): 197 to 268 s each on 16 vCPUs (AMD EPYC).", "r²SCAN optical spectrum in VASP, 4 runs (98 to 102 atoms): 378 to 904 s each on 16 vCPUs (AMD EPYC, Intel Xeon)."]}